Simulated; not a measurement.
{"formula": "MnRuAs", "space_group": "Pnma", "property": "plasma frequency and Fermi velocity", "method": {"name": "r²SCAN", "program": "The DFT code and BoltzTraP2 26.3.1", "known_error": "In our tests on 28 metals, its plasma frequencies missed the measured ones by 13% in the median and were mostly too high, most of all in the magnets Fe and FeSn, at 1.7 and 2.6 times the measured."}, "notes": ["BoltzTraP2 interpolated the bands from 1183 irreducible k-points. The sums over the Fermi surface are at 300 K, without spin–orbit coupling, averaged over magnetic domains. The plasma frequency is Drude's, unscreened. All electrons are taken to have one mean free path λ, which isn't calculated. Correlations that make electrons heavier are left out.", "These are the figures of the magnetic order that is given, and can change much with that order.", "The remaining notes are on the crystal's structure and ground state.", "r²SCAN can give a metal moments that are too large, or that the real one lacks, and can choose the wrong order.", "r²SCAN's large moments on Mn made several metals' volumes over 5% too large in our tests."], "caution": "Some of these results are doubtful; see the notes after them.", "values": {"plasma_frequency_eV": 0.41, "rms_fermi_velocity_1e5_m_per_s": 1.2, "resistivity_times_mean_free_path_1e-16_ohm_m2": 398, "lowest_plasma_frequency_eV": 0.36, "highest_plasma_frequency_eV": 0.46, "resistivity_times_mean_free_path_along_best_axis_1e-16_ohm_m2": 335, "resistivity_times_mean_free_path_along_worst_axis_1e-16_ohm_m2": 477}, "structure": {"cell": {"a": 6.368, "b": 3.899, "c": 7.251}, "sites": [["Mn", "4c", 0.0241, 0.25, 0.1736], ["Ru", "4c", 0.1556, 0.25, 0.5595], ["As", "4c", 0.277, 0.25, 0.8718]], "relaxed_in": "r²SCAN", "starting_structure": "a calculated one from the Open Quantum Materials Database"}, "ground_state": {"method": "r²SCAN", "program": "dft", "energy_above_hull_meV_per_atom": 23, "magnetic_order": "antiferromagnetic"}, "notes_on_the_results": {"notes": ["The plasma frequency is 0.46 eV along c, 0.40 along a and 0.36 along b, with a root mean square of 0.41. On their own k-mesh, these sums have 0.066 states per eV and atom at the Fermi level.", "The resistivity times λ is 335 × 10⁻¹⁶ Ω m² along c, 407 along a and 477 along b, with a harmonic mean of 398.", "In this method it has few carriers, whose number rests on a slight overlap of the bands, so these figures are only rough.", "The remaining notes are on the crystal's structure and ground state.", "The crystal lies 23 meV per atom above another structure of this formula, a measured one (COD 1008987) in space group P-62m.", "The ground state's bands, in r²SCAN, touch or overlap only slightly, and that functional can close a real gap."]}, "run_times": {"this_property": ["r²SCAN single point with band energies, 11 runs (24 atoms, 264 k-points, spin-polarised): from 1.7 min (bands at 296 k-points) to 6.0 min (bands at 320 k-points) on 16 vCPUs, summing to 39 min.", "BoltzTraP2, band interpolation and Boltzmann transport, 4 runs (24 atoms, 22 bands): from 3 s (64 irreducible k-points) to 10 s (1,183 irreducible k-points) on 4 vCPUs (AMD EPYC), summing to 21 s.", "Together these used 10 vCPU-hours."]}}